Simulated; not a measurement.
{"material": "amorphous Sb₄₀Te₆₀", "family": "infrared chalcogenide glasses", "design": {"base": "Te", "second": "Sb", "second_percent": 40, "third": null, "third_percent": 0, "fourth": null, "fourth_percent": 0}, "nominal_atomic_percent": {"Sb": 40.0, "Te": 60.0}, "method": "One cell of this glass, which learned potentials quenched from the melt and DFT then relaxed. One cell's values scatter about the glass's. The melts were cooled under a load, which was chosen to bring six trial glasses near their measured densities. So fast a quench leaves more disorder than a real glass has, and the composition may really crystallise or unmix. The cells were relaxed in r²SCAN+rVV10 at one k-point, without spin, first by VASP and then more tightly by our DFT code, which moved this cell's atoms by up to 0.09 Å. The density, the neighbours, the spectrum and HSE06's levels are our DFT code's, of the cells as it left them. The moduli, the formation energy and any dielectric constant are VASP's, of the cells as VASP had left them. A cell counts as relaxed if no force is over 0.15 eV/Å. A learned potential proposes how the ions follow a strain or a field, and directions in which it slides are pinned. That can leave one cell's modulus a fifth too high. The moduli are Voigt's averages, an upper bound. Neighbours are counted within 0.4 Å of the sum of their covalent radii but not across four-membered rings, and their means are over the atoms. The mean bond length averages each kind of bond's median. The formation energy is from the elements' crystals and molecules, whose runs had their own cutoff and k-meshes, with no correction. The electrons' responses are plain r²SCAN's. The spectrum is our DFT code's, of independent electrons on a 2×2×2 mesh, with the empty bands raised by HSE06's shift. Tauc's line is fitted where α is 100,000 to 400,000 per cm. The index is at 1550 nm, from that spectrum alone. The index leaves out the defects' absorption, below the Tauc gap or under 0.25 eV in r²SCAN. From that cut up to the foot of the range of Tauc's fit, or to 0.2 eV above the cut if that is higher, ε₂ is capped by a curve of Tauc's form, (1 − cut/E)², which is scaled to meet the spectrum there, so that ε₂ falls to zero with no step. That shape is a choice. The cut, and the share of ε₂ that the cap keeps, are the whole glass's. A nearly gapless cell's index can be a fifth from the others'. In plain r²SCAN this cell's gap is 0.67 eV at Γ, but 0.55 eV on the spectrum's mesh, so a gap at Γ overstates its band gap.", "check_against_measurements": {"summary": "Against measurements on chalcogenide films and glasses, this method's mean error, and its root-mean-square error in a change, were: density 3% low and 4% (32 cases, and 1 with no value); Young's modulus 14% low and 20% (32 cases); index 7% high and 11% (18 cases); dielectric constant κ 4% high and 24% (8 cases, and 2 with no value); Tauc gap 22% low and 29% (27 cases). Over amorphous materials of all sorts, they were 1% high and 2% for 50 bond lengths, and 1% high and 13% for 53 coordination numbers. Between like materials the Tauc gap did no better than predicting no change. There were too few cases to judge dielectric constant κ. No formation energy or thermal conductivity was compared. The check didn't have the cap on the spectrum, or our DFT code's relaxation, spectra and levels, so the errors with those are untested.", "properties": {"density": {"bar": "met", "least_change_taken_as_resolved": "10%"}, "Young's modulus": {"bar": "missed, with an error in a change of 20%, against a bar of 13% and 44% for predicting no change", "least_change_taken_as_resolved": "22%"}, "refractive index": {"bar": "missed, with an error in a change of 11%, against a bar of 3.5% and 22% for predicting no change", "least_change_taken_as_resolved": "13%"}, "mean bond length": {"bar": "missed, with an error in a change of 2.7% among films, against a bar of 2% and 22% for predicting no change", "least_change_taken_as_resolved": "4%"}, "mean coordination number": {"bar": "missed, with an error in a change of 13% (15% among films), against a bar of 10% and 69% for predicting no change", "least_change_taken_as_resolved": "17%"}}, "failed": {"Tauc gap, between like materials": "an error in a change of 29%, against a bar of 9% and 24% for predicting no change"}}, "atoms_in_the_cell": {"Sb": 40, "Te": 60}, "density_g_per_cm3": 5.818, "youngs_modulus_gpa": null, "mean_coordination": 2.66, "mean_bond_length_angstrom": 2.879, "formation_energy_ev_per_atom": 0.006, "refractive_index": 4.673, "tauc_gap_ev": 0.815, "bulk_modulus_gpa": null, "shear_modulus_gpa": null, "hse06_gap_between_levels_at_gamma_ev": 0.949, "failures": ["It gave no response to a field. As VASP had left it, its electrons didn't converge along every axis, and its response is left out."], "structure_from_the_learned_potential": {"cubic_cell_side_angstrom": 15.029, "positions_angstrom": {"Sb": [[7.06, 0.007, 1.294], [11.0, 2.993, 7.272], [6.633, 0.694, 12.467], [3.899, 13.72, 5.421], [0.223, 10.469, 7.808], [5.602, 12.876, 9.133], [13.791, 6.933, 13.279], [8.929, 7.236, 14.925], [0.341, 2.782, 4.144], [12.253, 1.596, 11.279], [7.764, 12.657, 12.893], [10.267, 0.1, 4.16], [0.181, 6.346, 2.27], [9.0, 3.029, 3.385], [14.026, 3.135, 14.774], [10.79, 14.879, 13.151], [3.434, 11.915, 1.531], [4.309, 2.273, 4.584], [2.381, 5.913, 5.928], [6.942, 9.033, 7.989], [13.366, 10.919, 11.399], [4.225, 7.575, 14.035], [10.042, 6.262, 9.597], [13.127, 14.861, 8.942], [4.164, 9.327, 6.298], [8.179, 11.852, 3.831], [11.366, 12.05, 6.719], [0.953, 11.633, 10.374], [13.641, 14.514, 1.933], [14.047, 10.255, 1.628], [3.329, 2.42, 11.606], [11.674, 11.351, 0.201], [14.967, 6.908, 10.474], [1.659, 9.703, 4.582], [8.02, 9.734, 11.881], [5.742, 8.51, 2.661], [8.457, 6.081, 5.918], [3.219, 1.51, 8.289], [2.332, 0.078, 14.2], [6.489, 4.332, 13.091]], "Te": [[13.13, 4.905, 10.023], [5.543, 9.86, 10.36], [11.514, 1.011, 0.684], [5.346, 11.094, 3.906], [0.764, 1.317, 1.53], [8.377, 2.952, 6.167], [0.276, 9.391, 13.589], [2.659, 4.96, 10.494], [10.976, 9.315, 13.386], [5.773, 0.136, 7.361], [3.786, 14.247, 11.633], [2.564, 9.07, 12.082], [8.369, 6.675, 12.207], [1.733, 0.412, 6.188], [4.966, 12.138, 13.136], [6.294, 9.543, 14.386], [0.887, 5.321, 14.278], [4.953, 6.345, 11.548], [13.337, 4.289, 2.947], [12.743, 9.796, 4.098], [9.322, 8.912, 5.721], [10.099, 14.621, 6.917], [4.215, 14.767, 1.632], [11.934, 4.389, 12.851], [0.634, 14.384, 10.051], [12.92, 7.668, 1.166], [13.209, 8.813, 9.146], [14.87, 7.34, 5.052], [1.368, 12.499, 14.534], [9.875, 2.792, 9.843], [11.177, 5.887, 6.92], [9.637, 9.155, 9.145], [10.58, 4.945, 0.32], [7.217, 14.783, 4.089], [2.662, 7.732, 8.187], [2.736, 4.196, 3.124], [6.432, 5.888, 0.624], [8.771, 2.212, 13.542], [7.497, 11.78, 7.355], [0.002, 4.485, 6.791], [15.023, 1.47, 12.678], [7.998, 14.19, 10.487], [7.348, 5.837, 8.747], [8.768, 9.042, 2.937], [4.421, 3.79, 7.011], [13.2, 13.103, 13.567], [13.206, 0.598, 4.518], [2.61, 8.749, 2.088], [5.393, 6.875, 4.948], [8.153, 12.458, 1.058], [11.568, 12.665, 9.826], [9.694, 5.738, 3.284], [0.609, 2.83, 8.983], [11.253, 12.381, 3.733], [5.967, 2.702, 10.504], [1.603, 12.596, 3.583], [4.157, 2.995, 14.23], [6.21, 3.408, 2.813], [14.084, 12.805, 6.591], [3.16, 11.948, 7.504]]}}, "structure_relaxed_by_dft": {"cubic_cell_side_angstrom": 15.291, "positions_angstrom": {"Sb": [[7.286, 15.122, 1.358], [11.108, 2.455, 7.493], [6.788, 0.734, 12.811], [3.918, 13.999, 5.462], [0.395, 10.34, 8.072], [5.635, 13.122, 9.206], [14.02, 7.093, 13.347], [8.542, 7.538, 0.119], [0.51, 2.767, 4.1], [12.403, 1.408, 11.411], [7.718, 12.532, 13.078], [10.522, 0.143, 4.261], [0.411, 6.542, 2.12], [9.363, 3.177, 3.627], [14.618, 3.054, 14.91], [10.938, 15.211, 13.488], [3.573, 12.433, 1.509], [4.714, 2.478, 4.722], [2.394, 5.948, 6.091], [7.09, 9.366, 8.029], [13.377, 11.314, 11.513], [3.911, 7.729, 14.148], [9.959, 6.514, 9.814], [13.575, 14.836, 8.45], [4.07, 9.572, 6.353], [8.157, 12.032, 3.992], [11.951, 11.791, 6.05], [0.812, 11.864, 10.605], [14.018, 14.864, 1.849], [14.031, 10.486, 1.833], [3.469, 2.568, 11.713], [11.711, 11.496, 0.165], [15.177, 6.927, 10.65], [1.632, 9.988, 4.623], [7.728, 9.755, 12.036], [5.616, 8.837, 2.742], [8.548, 6.098, 6.148], [3.522, 1.527, 8.411], [2.44, 0.058, 14.307], [6.465, 4.518, 13.573]], "Te": [[13.087, 4.978, 10.284], [5.452, 10.008, 10.358], [11.908, 1.126, 0.621], [5.353, 11.392, 4.104], [1.022, 1.306, 1.54], [8.574, 2.966, 6.348], [0.149, 9.472, 13.879], [2.93, 5.141, 10.573], [10.975, 9.398, 13.811], [5.997, 0.142, 7.52], [3.853, 14.606, 11.79], [2.262, 9.157, 12.136], [8.85, 6.308, 12.935], [1.989, 0.677, 6.212], [4.864, 12.396, 13.304], [5.947, 9.704, 14.502], [0.891, 5.458, 14.317], [5.113, 6.513, 11.884], [13.951, 4.414, 2.775], [12.797, 9.677, 4.306], [9.432, 8.962, 5.899], [10.404, 14.878, 6.999], [4.475, 15.214, 1.717], [12.429, 3.924, 12.813], [0.665, 14.559, 9.926], [13.301, 7.837, 1.284], [13.532, 8.884, 9.318], [0.176, 7.451, 5.003], [1.421, 12.78, 14.92], [10.032, 2.414, 10.091], [11.192, 5.868, 7.352], [9.644, 9.394, 9.418], [10.243, 5.345, 0.905], [7.492, 15.026, 4.164], [2.522, 8.071, 8.34], [2.932, 4.321, 3.429], [5.963, 6.174, 0.66], [9.022, 2.219, 13.724], [7.717, 12.131, 7.566], [0.022, 4.429, 6.91], [0.196, 1.245, 12.879], [8.077, 14.317, 10.903], [7.328, 6.111, 8.753], [8.761, 9.195, 3.217], [4.707, 3.833, 7.229], [13.369, 13.174, 13.804], [13.522, 0.719, 4.364], [2.682, 9.249, 2.097], [5.274, 7.177, 4.99], [7.998, 12.4, 1.192], [11.86, 13.149, 9.902], [10.615, 5.733, 3.614], [0.926, 3.067, 9.115], [11.302, 12.819, 3.503], [6.211, 2.79, 10.915], [1.779, 13.095, 3.615], [3.926, 3.102, 14.411], [6.661, 3.854, 3.131], [14.488, 12.884, 6.577], [3.204, 12.271, 7.595]]}}, "structure_as_vasp_had_left_it": {"cubic_cell_side_angstrom": 15.288, "positions_angstrom": {"Sb": [[7.266, 15.169, 1.379], [11.114, 2.494, 7.48], [6.774, 0.732, 12.798], [3.914, 13.969, 5.461], [0.4, 10.387, 8.081], [5.644, 13.111, 9.224], [14.046, 7.083, 13.373], [8.57, 7.51, 0.075], [0.493, 2.771, 4.124], [12.418, 1.455, 11.401], [7.761, 12.56, 13.075], [10.503, 0.15, 4.287], [0.398, 6.541, 2.157], [9.375, 3.183, 3.596], [14.607, 3.063, 14.944], [10.949, 15.229, 13.471], [3.558, 12.386, 1.507], [4.681, 2.453, 4.726], [2.392, 5.956, 6.108], [7.096, 9.364, 8.018], [13.405, 11.308, 11.542], [3.962, 7.723, 14.154], [9.983, 6.509, 9.781], [13.56, 14.849, 8.479], [4.099, 9.544, 6.356], [8.144, 12.039, 3.988], [11.934, 11.779, 6.083], [0.85, 11.883, 10.629], [13.98, 14.855, 1.851], [14.03, 10.502, 1.831], [3.44, 2.526, 11.711], [11.687, 11.495, 0.175], [15.211, 6.961, 10.662], [1.649, 9.969, 4.63], [7.813, 9.772, 12.019], [5.64, 8.801, 2.719], [8.526, 6.101, 6.113], [3.478, 1.508, 8.415], [2.444, 0.053, 14.334], [6.473, 4.496, 13.508]], "Te": [[13.076, 5.038, 10.279], [5.496, 10.007, 10.368], [11.886, 1.151, 0.625], [5.343, 11.368, 4.082], [0.998, 1.298, 1.553], [8.571, 2.97, 6.322], [0.17, 9.477, 13.905], [2.851, 5.103, 10.584], [10.99, 9.393, 13.783], [5.967, 0.14, 7.518], [3.856, 14.578, 11.801], [2.257, 9.149, 12.124], [8.833, 6.319, 12.856], [1.963, 0.648, 6.2], [4.9, 12.377, 13.316], [6.028, 9.687, 14.484], [0.921, 5.461, 14.379], [5.072, 6.493, 11.846], [13.917, 4.408, 2.794], [12.786, 9.68, 4.304], [9.425, 8.972, 5.859], [10.394, 14.889, 7.033], [4.446, 15.184, 1.742], [12.44, 3.97, 12.815], [0.669, 14.583, 9.945], [13.287, 7.846, 1.29], [13.53, 8.932, 9.36], [0.148, 7.463, 5.04], [1.412, 12.758, 14.899], [10.035, 2.467, 10.088], [11.199, 5.876, 7.298], [9.686, 9.397, 9.368], [10.269, 5.297, 0.869], [7.462, 15.017, 4.192], [2.545, 8.048, 8.346], [2.915, 4.311, 3.423], [5.98, 6.145, 0.637], [9.001, 2.238, 13.713], [7.717, 12.138, 7.546], [0.006, 4.44, 6.91], [0.202, 1.266, 12.892], [8.078, 14.329, 10.87], [7.328, 6.118, 8.725], [8.766, 9.2, 3.165], [4.674, 3.825, 7.236], [13.353, 13.205, 13.841], [13.5, 0.709, 4.383], [2.669, 9.211, 2.092], [5.297, 7.143, 4.979], [8.009, 12.45, 1.183], [11.862, 13.133, 9.924], [10.589, 5.765, 3.577], [0.87, 3.041, 9.117], [11.285, 12.811, 3.53], [6.185, 2.782, 10.882], [1.756, 13.072, 3.607], [3.96, 3.056, 14.411], [6.648, 3.791, 3.1], [14.484, 12.882, 6.599], [3.207, 12.233, 7.601]]}}, "notes_on_the_results": {"why_null": "Values of youngs_modulus_gpa, bulk_modulus_gpa and shear_modulus_gpa that aren't known to be sound are left out."}, "run_times": ["melt and quench on a learned NEP in LAMMPS, and an anneal on PET-MAD-S 1.6, 6 runs (100 atoms): 768 to 848 s each on 4 vCPUs (Intel Xeon).", "r²SCAN+rVV10 relaxation in our DFT code, 5 runs (100 atoms): 87 to 525 s each on 8 vCPUs (AMD EPYC, Intel Xeon).", "r²SCAN optical spectrum and HSE06 levels in our DFT code, 5 runs (100 atoms): 216 to 451 s each on 16 vCPUs (Intel Xeon)."]}